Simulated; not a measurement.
{"step": "BH3* + I* → BH2* + HI*", "face": "Mo(321)", "about": "Part of a network of reactions for the thermal atomic layer deposition of Mo on itself. The slab was cut from the crystal at rev-vdW-DF2's lattice (a = 3.149 Å), and is 8.2 Å thick, with its lowest 45% of atoms held. It has narrow (110) terraces, between close-packed steps. In rev-vdW-DF2's tests of this slab with Cl, CO and an adatom, a finer k-mesh than the energies' moved an energy of adsorption by up to 0.02 eV (0.9%), a wider cell (where the site was the same) by 0.010 eV (0.5%), and more held layers by 0.007 eV (0.4%), where the percentages are of those energies' mean size.", "method": "Plane-wave PAW DFT in our DFT code. rev-vdW-DF2 made the structures and vibrations, from starts that learned potentials proposed, and r²SCAN+rVV10, optB88-vdW and RPBE are single points on those structures. optB88-vdW is close kin to rev-vdW-DF2, so their agreement shows little, and RPBE has no dispersion, so it binds large fragments too weakly. A star marks what is adsorbed. Each fragment is alone in its cell on a clean face, where a film that grows is crowded and rough. Energies are electronic, with no zero-point energy unless they say so. The slab is Mo66, with its lowest 30 atoms held, in a cell of 1.11 nm² by 25 Å, with a dipole correction. Its k-mesh is 2×2 shifted for structures and 3×3 for energies, which are extrapolated from a Gaussian smearing of 0.2 eV. Each energy had a search for lower electronic states. rev-vdW-DF2's also tested for a magnet, and the other methods have spin only where it found one. Wavenumbers are with the slab held still, so by the reduced mass the stretch of a bond to one of its atoms is too low, by up to about half where that atom is much the lighter. Reactants and products are each at their lowest found, and apart, from runs that aren't among those timed here. Atoms count as bonded within 1.22 times the sum of their covalent radii plus 0.1 Å, and hollows of different stacking aren't told apart.", "search": "The learned potential PET-MAD began 36 scans and 80 guesses with the bonds half made, and refined the lowest. Another learned potential climbed from 32 copies of the lowest tops. DFT tried 2 of the lowest paths, and a lower one may exist. Moves between sites and conformers are taken to be faster than the step. One calculator jumped between all these structures, which is the likely cause of any warning on its trajectory's energy.", "known_errors": ["Against 15 barriers of small molecules on Ru, Rh, Ir and NiAl, derived from measurements (three are those of functionals that match molecular beams, one of them RPBE), the mean absolute error was 0.41 eV (46% of the mean size) in rev-vdW-DF2, 0.50 (55%) in r²SCAN+rVV10, 0.35 (39%) in optB88-vdW and 0.16 (18%) in RPBE. On average rev-vdW-DF2 put the 7 from the gas 0.56 eV (77%) too low, the 5 splittings on the surface 0.29 eV (31%) too low and the 3 recombinations 0.28 eV (22%) too high. In rev-vdW-DF2, 29 differences between them of over 0.2 eV (0.87 on average) were 58% off, and 86% had the right sign. So rev-vdW-DF2 missed our pass mark (0.2 eV and 25%, with differences under 50% off and 85% right in sign). RPBE met it. Trends between faces are barely tested. No measured case had a halogen, a precursor or a large ligand, or was on Mo or a silicide.", "A random 162 steps were searched again on PET-MAD alone, about three times as hard and from another seed. In rev-vdW-DF2 its top was over 0.1 eV lower (about 14% of a typical barrier) in 24, and that much higher in 11. Only 10 of the lower ones were converged saddles that lead to the products, and those were at most 0.5 eV lower.", "As a test of the program alone, VASP made r²SCAN+rVV10 single points on the same structures for 1099 steps of smaller fragments without spin. Its barriers differed from our DFT code's by a mean 0.004 eV (0.6% of their mean size), and by at most 0.03."], "outcome": "The top is a saddle that was converged on DFT's forces, with a negative curvature along its mode. DFT relaxations from its two sides gave the structures before and after it. Those could stop at 0.05 eV/Å, so either may be a shelf and no true minimum.", "top_above_the_reactants_eV": {"rev-vdW-DF2": 2.6, "r²SCAN+rVV10": 2.8, "optB88-vdW": 2.6, "RPBE": 2.55, "range": "0.25 eV, 9% of their mean size (0.20 eV without RPBE)"}, "reaction_energy_eV": {"rev-vdW-DF2": 1.83, "r²SCAN+rVV10": 2.01, "optB88-vdW": 1.82, "RPBE": 1.75, "range": "0.26 eV, 14% of their mean size (0.19 eV without RPBE)", "signs": "agree"}, "rates": {"about": "By transition-state theory, at kT/h over the highest in free energy of the top and the two sides, with no tunnelling, diffusion or count of equivalent paths. Where two fragments meet, a constant is per site, and is to be multiplied by both coverages. The adsorbate's atoms vibrate harmonically on a rigid slab, with imaginary modes and those under 50 cm⁻¹ raised to that, which understates the entropy of what is loosely bound.", "°C": [200, 300, 400], "forward": {"rev-vdW-DF2_zero_point_change_to_the_top_eV": -0.14, "rev-vdW-DF2_prefactor_over_the_top_at_300_°C_per_s": "2.4e+13", "log10_rate_constant_per_s": {"rev-vdW-DF2": [-12.9, -8.2, -4.9], "r²SCAN+rVV10": [-15.0, -10.0, -6.4], "optB88-vdW": [-12.9, -8.2, -4.9], "RPBE": [-12.5, -7.8, -4.6], "range": [2.5, 2.2, 1.8], "range_without_RPBE": [2.1, 1.8, 1.5]}}, "backward": {"rev-vdW-DF2_zero_point_change_to_the_top_eV": -0.09, "rev-vdW-DF2_prefactor_over_the_top_at_300_°C_per_s": "9.4e+12", "log10_rate_constant_per_s": {"rev-vdW-DF2": [5.7, 7.1, 8.0], "r²SCAN+rVV10": [5.5, 6.9, 7.9], "optB88-vdW": [5.6, 7.0, 7.9], "RPBE": [5.4, 6.7, 7.7], "range": [0.3, 0.4, 0.3], "range_without_RPBE": [0.2, 0.2, 0.1]}}}, "in_rev-vdW-DF2": {"apart": {"BH3*": "B to 4 Mo; H to 1 Mo (×3)", "I*": "I to 3 Mo", "BH2*": "B to 4 Mo; H to 1 Mo (×2)", "HI*": "I to 2 Mo"}, "along_the_path": {"before": {"eV_against_the_top_on_the_structures_mesh": -2.56, "parting_B1–H3_Å": 1.28, "forming_H3–I5_Å": 3.87, "bonded": "B to 4 Mo; H to 1 Mo (×3); I to 2 Mo"}, "top": {"eV_against_the_top_on_the_structures_mesh": 0.0, "parting_B1–H3_Å": 3.13, "forming_H3–I5_Å": 1.71, "bonded": "B to 4 Mo; H to 1 Mo; I to 2 Mo"}, "after": {"eV_against_the_top_on_the_structures_mesh": -0.19, "parting_B1–H3_Å": 6.06, "forming_H3–I5_Å": 1.72, "bonded": "B to 4 Mo; H to 1 Mo; I to 2 Mo"}}, "at_the_top": {"bonds_to_the_slab_Å": {"B1–Mo(s)": [2.3, 2.35, 2.35, 2.36], "H2–Mo(s)": [1.93], "I5–Mo(s)": [2.86, 2.87]}, "own_bonds_Å": {"B1–H2": 1.39, "B1–H4": 1.25, "H3–I5": 1.71}, "bader_charge_e": -0.92, "bader_charges_e": {"B1": 0.16, "H2": -0.46, "H3": -0.05, "H4": -0.57, "I5": 0.0}, "work_function_eV": {"clean": 4.45, "with_it": 4.0}, "d_band_centre_of_the_bonded_atoms_when_clean_eV": -0.19, "largest_move_of_a_slab_atom_Å": 0.11, "wavenumbers_cm-1": "170i 56 72 93 222 316 329 450 467 512 627 1087 1328 1562 2157", "structure_Å": "B1 0.00 0.00 0.34; H2 -0.79 1.14 0.31; H3 2.12 0.95 2.45; H4 -0.24 -0.57 1.44; I5 3.31 2.17 2.46; Mo(s) -1.23 0.62 -1.50; Mo(s) 0.84 -1.27 -1.45; Mo(s) 1.77 1.13 -0.73; Mo(s) -1.13 -2.04 0.05; Mo(s) 4.74 1.62 0.04; Mo(s) 2.75 3.60 0.05"}}, "run_times": ["a search for a fragment's poses with the learned potential PET-MAD (70 atoms): 90 s on 16 vCPUs (Intel Xeon).", "a search for a step's saddles with the learned potential PET-MAD (71 atoms): 1,625 s on 16 vCPUs (AMD EPYC).", "rev-vdW-DF2 search for a saddle and its ends in our DFT code, with the learned potential PET-MAD choosing the steps, 2 runs (71 atoms): 1,511 to 1,988 s each on 16 vCPUs (Intel Xeon).", "rev-vdW-DF2 relaxation of a slab in our DFT code (66 atoms): 29 s on 16 vCPUs (AMD EPYC).", "rev-vdW-DF2 single point on a slab in our DFT code, with a search for lower electronic states, 3 runs (66 to 71 atoms): 16 to 320 s each on 16 vCPUs (AMD EPYC).", "r²SCAN+rVV10 single point on a slab in our DFT code, with a search for lower electronic states, 2 runs (66 to 71 atoms): 117 to 292 s each on 16 vCPUs (AMD EPYC, Intel Xeon).", "optB88-vdW single point on a slab in our DFT code, with a search for lower electronic states, 2 runs (66 to 71 atoms): 36 to 54 s each on 16 vCPUs (AMD EPYC).", "RPBE single point on a slab in our DFT code, with a search for lower electronic states, 2 runs (66 to 71 atoms): 34 to 175 s each on 16 vCPUs (AMD EPYC, Intel Xeon).", "searches for saddles and their ends with a learned potential, and not DFT (71 atoms): 35 s on one shared H100.", "rev-vdW-DF2 relaxation of a held top in our DFT code, with the learned potential PET-MAD choosing the steps (71 atoms): 678 s on 16 vCPUs (Intel Xeon).", "rev-vdW-DF2 force constants of an adsorbate by finite differences in our DFT code (71 atoms): 1,105 s on 16 vCPUs (AMD EPYC)."]}